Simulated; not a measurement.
{"formula": "CsAuAmSe3", "space_group": "Cmcm", "property": "relaxed structure and formation energy", "method": {"name": "r²SCAN+rVV10", "program": "dft", "known_error": "On compounds of Pa to Cm in our tests, with or without rVV10, it missed over 50 measured formation enthalpies by 0.07 to 0.08 eV per atom and 147 volumes by 2.2% on average."}, "notes": ["DFT took every step of the relaxation. No distortion of lower symmetry was looked for, except any that an order of spins or orbitals brings, so the crystal may be unstable against one.", "The values with spin–orbit coupling rest on a further run, with no atom moved and the spins started along c. All the others leave it out. With Pa to Cm we haven't tested the coupling's effect on the formation energy against measurement, and it can differ much between functionals and between programs.", "The hull is built from a list of measured and predicted phases of these elements, in the same method. Most of those were relaxed by a learned potential and then loosely by DFT, which in a few left the potential's cell as it was.", "In our tests the cohesive energies of 22 transition metals missed by 0.4 eV per atom on average, and a compound carries its elements' errors in proportion.", "In our tests the cohesive energies of Th to Cm missed by up to 1 eV per atom.", "The density takes Am's mass number as 243.", "The states at the Fermi level are averaged over about 0.1 eV.", "A label such as Se1 counts that element's sites, in the structure's order.", "Our list of phases has no other structure of this formula, so none was compared.", "Nearly all the compounds of Am from which the hull is built are copies of like elements' compounds, so a missing competing phase is likelier than usual.", "A partly filled 5f shell has several states in r²SCAN, and a calculation can end in one that is up to 0.1 eV per atom above the lowest, with another gap and another ranking of the magnetic orders. In our tests against measurement, r²SCAN bound trivalent americium too weakly, by about 0.8 eV for each Am atom, and tetravalent by 0.4. So it can make americium divalent where it really isn't.", "The moments on americium are the spins alone, without the orbital moment. In trivalent americium, the usual kind, the orbital moment cancels the spin, so americium may really have no moment.", "Americium has no stable isotope, so this crystal is radioactive.", "r²SCAN puts the filled 5f levels of americium too high and the empty ones too low, which can close a gap.", "r²SCAN+rVV10 can give a metal moments that are too large, or that the real one lacks, and can choose the wrong order."], "caution": "Some of these results are doubtful; see the notes after them.", "structure": {"cell": {"a": 4.206, "b": 15.74, "c": 10.769}, "sites": [["Cs", "4c", 0, 0.2555, 0.25], ["Au", "4c", 0, 0.5483, 0.25], ["Am", "4a", 0, 0, 0], ["Se", "4c", 0, 0.9411, 0.25], ["Se", "8f", 0, 0.3777, 0.5418]], "relaxed_in": "r²SCAN+rVV10", "before_relaxation": {"source": "a guess, made by putting other elements into another crystal's structure, with its cell estimated from like compounds, by learned potentials and a fit to DFT's volumes", "space_group": "Cmcm", "cell": {"a": 4.233, "b": 16.201, "c": 10.814}, "sites": [["Cs", "4c", 0, 0.2565, 0.25], ["Au", "4c", 0, 0.5485, 0.25], ["Am", "4a", 0, 0, 0], ["Se", "4c", 0, 0.9454, 0.25], ["Se", "8f", 0, 0.3825, 0.5387]]}}, "values": {"formation_energy_eV_per_atom": -1.204, "energy_above_hull_meV_per_atom": 35, "cohesive_energy_eV_per_atom": 3.76, "band_gap_eV": 0.0, "states_at_fermi_level_per_eV_per_atom": 0.39, "unenhanced_sommerfeld_coefficient_mJ_per_K2_per_mol_of_atoms": 0.91, "density_g_per_cm3": 7.54, "volume_Å3_per_atom": 29.71, "magnetic_order": "antiferromagnetic", "kind_of_order_is_decided_in_this_method": false, "net_moment_μB_per_formula_unit": 0.0, "formation_energy_with_spin_orbit_eV_per_atom": -1.23, "band_gap_with_spin_orbit_eV": 0.0, "states_at_fermi_level_with_spin_orbit_per_eV_per_atom": 0.41, "dimensions_of_bonding": 3, "is_polar": false, "nearest_neighbours_Å": {"Au–Se": 2.53, "Am–Se": 2.85, "Cs–Se": 3.6}, "neighbours": {"Cs": "8 Se (2 at 3.60, 2 at 3.69 and 4 at 3.72 Å)", "Au": "4 Se (2 at 2.53 and 2 at 2.70 Å) [AuSe₄ tetrahedron, angles 103 to 125°]", "Am": "6 Se (2 at 2.85 and 4 at 2.89 Å) [AmSe₆ octahedron, angles 86 to 94°]", "Se1": "2 Au at 2.70 Å, 2 Am at 2.85 Å and 2 Cs at 3.60 Å", "Se2": "1 Au at 2.53 Å, 2 Am at 2.89 Å and 3 Cs (1 at 3.69 and 2 at 3.72 Å)"}, "shortest_distances_of_other_pairs_Å": {"Au–Am": 3.5, "Cs–Au": 3.88}, "lowest_mixture_of_other_formulas": [{"formula": "CsAuSe2", "space_group": "P4/mbm", "share_of_atoms": 0.444, "formation_energy_eV_per_atom": -0.714, "structure_is_by_analogy": true}, {"formula": "Am3Se4", "space_group": "I-43d", "share_of_atoms": 0.389, "formation_energy_eV_per_atom": -2.002, "structure_is_by_analogy": true}, {"formula": "CsAuSe", "space_group": "Cmcm", "share_of_atoms": 0.167, "formation_energy_eV_per_atom": -0.857, "structure_is_from": "the Materials Project"}], "energy_above_that_mixture_meV_per_atom": 35}, "notes_on_the_results": {"notes": ["Through its 4 Se, Au shares edges with 4 Am, and corners with 2 Au (Au–Se–Au 103°). Through its 6 Se, Am shares edges with 4 Au and 2 Am, and corners with 2 Am (Am–Se–Am 142°). That count leaves out Cs.", "The formation energy is relative to bcc Cs, fcc Au, double hcp Am (antiferromagnetic in r²SCAN+rVV10, unlike the real metal) and trigonal Se.", "The relaxed crystal is itself among the listed phases, one built by analogy with a form of CsAuUSe₃.", "The magnetic order is undecided, since the lowest states are too close to rank with confidence."]}, "run_times": {"relaxation_and_ground_state": ["r²SCAN+rVV10 single point (12 atoms, 48 k-points, spin-polarised): 2.9 min on 4 vCPUs (Intel Xeon).", "r²SCAN+rVV10 single point, 17 runs (spin-polarised): from 35 s (12 atoms, 108 k-points, light settings) to 6.3 min (24 atoms, 144 k-points) on 16 vCPUs (Intel Xeon), summing to 30 min.", "r²SCAN+rVV10 relaxation (12 atoms, 120 k-points, spin-polarised, 6 steps): 3.5 min on 16 vCPUs (Intel Xeon).", "r²SCAN+rVV10 single point with band energies (24 atoms, 144 k-points, bands at 92 k-points, spin-polarised): 7.2 min on 16 vCPUs (Intel Xeon).", "r²SCAN+rVV10 single point with density of states (24 atoms, 32 k-points, 256-point k-mesh for the density of states, spin-polarised): 3.1 min on 16 vCPUs (Intel Xeon).", "r²SCAN+rVV10+SOC single point with density of states (24 atoms, 32 k-points, 256-point k-mesh for the density of states): 51 min on 16 vCPUs (Intel Xeon).", "Together these used 25 vCPU-hours."]}}